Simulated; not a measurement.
{"step": "Al(CH3CH(CH2)CH3)3F* + IrF5* → Al(CH3CH(CH2)CH3)2F* + Ir(CH3CH(CH2)CH3)F5*", "abbreviations": {"CH3CH(CH2)CH3": "isobutyl, C4H9"}, "face": "IrAl(110)", "about": "Part of a network of reactions for the thermal atomic layer deposition of IrAl on itself. The slab was cut from the crystal at rev-vdW-DF2's lattice (a = 3.006 Å), and is 6.5 Å thick, with its lowest 50% of atoms held and Al and Ir outermost. In rev-vdW-DF2 it had the lowest surface energy, by only 1 to 3%, of 8 endings of 5 low-index faces that aren't polar, each in its smallest cell, at chemical potentials midway between those of the film's equilibria with its two neighbouring solids. In rev-vdW-DF2's tests of this slab with Cl, CO and an adatom, a finer k-mesh than the energies' moved an energy of adsorption by up to 0.04 eV (2.2%), a wider cell (where the site was the same) by 0.02 eV (1.0%), and more held layers by 0.08 eV (4.1%), where the percentages are of those energies' mean size.", "method": "Plane-wave PAW DFT in our DFT code. rev-vdW-DF2 made the structures and vibrations, from starts that learned potentials proposed, and r²SCAN+rVV10, optB88-vdW and RPBE are single points on those structures. optB88-vdW is close kin to rev-vdW-DF2, so their agreement shows little, and RPBE has no dispersion, so it binds large fragments too weakly. A star marks what is adsorbed. Each fragment is alone in its cell on a clean face, where a film that grows is crowded and rough. Energies are electronic, with no zero-point energy unless they say so. The slab is Al56Ir56, with its lowest 56 atoms held, in a cell of 1.79 nm² by 25 Å, with a dipole correction. Its k-mesh is 2×2 shifted for structures and 2×2 shifted for energies, which are extrapolated from a Gaussian smearing of 0.2 eV. Each energy had a search for lower electronic states. rev-vdW-DF2's also tested for a magnet, and the other methods have spin only where it found one. Wavenumbers are with the slab held still, so by the reduced mass the stretch of a bond to one of its atoms is too low, by up to about half where that atom is much the lighter. Reactants and products are each at their lowest found, and apart, from runs that aren't among those timed here. Atoms count as bonded within 1.22 times the sum of their covalent radii plus 0.1 Å, and hollows of different stacking aren't told apart.", "search": "The learned potential PET-MAD began 36 scans and 80 guesses with the bonds half made, and refined the lowest. Another learned potential climbed from 32 copies of the lowest tops. A second search began from a low pose of Al(CH3CH(CH2)CH3)3F* that DFT had relaxed. DFT tried 4 of the lowest paths, and a lower one may exist. Moves between sites and conformers are taken to be faster than the step. One calculator jumped between all these structures, which is the likely cause of any warning on its trajectory's energy.", "known_errors": ["Against 15 barriers of small molecules on Ru, Rh, Ir and NiAl, derived from measurements (three are those of functionals that match molecular beams, one of them RPBE), the mean absolute error was 0.41 eV (46% of the mean size) in rev-vdW-DF2, 0.50 (55%) in r²SCAN+rVV10, 0.35 (39%) in optB88-vdW and 0.16 (18%) in RPBE. On average rev-vdW-DF2 put the 7 from the gas 0.56 eV (77%) too low, the 5 splittings on the surface 0.29 eV (31%) too low and the 3 recombinations 0.28 eV (22%) too high. In rev-vdW-DF2, 29 differences between them of over 0.2 eV (0.87 on average) were 58% off, and 86% had the right sign. So rev-vdW-DF2 missed our pass mark (0.2 eV and 25%, with differences under 50% off and 85% right in sign). RPBE met it. Trends between faces are barely tested. No measured case had a halogen, a precursor or a large ligand, or was on Mo or a silicide.", "In all 26 whole reactions that were checked against tabulated enthalpies (of metal halides, carbonyls and RuO₄), all four methods put the way from the gaseous precursor to the film too far uphill, by a mean 1.6 to 1.9 eV a molecule (47% to 57% of the mean size). Their spread doesn't show this error, and how it's shared among the steps is unknown.", "A random 162 steps were searched again on PET-MAD alone, about three times as hard and from another seed. In rev-vdW-DF2 its top was over 0.1 eV lower (about 14% of a typical barrier) in 24, and that much higher in 11. Only 10 of the lower ones were converged saddles that lead to the products, and those were at most 0.5 eV lower.", "As a test of the program alone, VASP made r²SCAN+rVV10 single points on the same structures for 1099 steps of smaller fragments without spin. Its barriers differed from our DFT code's by a mean 0.004 eV (0.6% of their mean size), and by at most 0.03."], "outcome": "On the lowest proposed path DFT couldn't converge this step's saddle, so the barrier is only an estimate, which may be too high or too low. The top is no stationary point: DFT relaxed it with its reacting coordinates held where PET-MAD's path was highest, and with springs on any other bond within the adsorbate that was about to part. Its distances from the slab were held too, as a first relaxation slid away from that point or was otherwise unsound. ", "reaction_energy_eV": {"rev-vdW-DF2": -0.77, "r²SCAN+rVV10": -1.06, "optB88-vdW": -0.55, "RPBE": -0.62, "range": "0.51 eV, 68% of their mean size (0.51 eV without RPBE)", "signs": "agree"}, "in_rev-vdW-DF2": {"apart": {"Al(CH3CH(CH2)CH3)3F*": "C to 1 Ir; F to 1 Al", "IrF5*": "Ir to 1 Ir; F to 1 Al (×4)", "Al(CH3CH(CH2)CH3)2F*": "Al to 2 Al and 2 Ir; C to 1 Ir; F to 1 Al", "Ir(CH3CH(CH2)CH3)F5*": "Ir to 1 Ir; F to 1 Al (×3)"}, "at_the_top": {"bonds_to_the_slab_Å": {"F41–Al(s)": [1.83], "Ir42–Ir(s)": [2.6, 2.85], "Ir42–Al(s)": [2.69], "F43–Ir(s)": [2.33], "F44–Al(s)": [1.84], "F46–Al(s)": [1.86], "F47–Al(s)": [1.86]}, "own_bonds_Å": {"Al1–C2": 2.03, "C2–H4": 1.16, "C2–C5": 1.52, "C5–C7": 1.53, "C5–C11": 1.53, "Al1–C15": 1.99, "C15–C18": 1.54, "C18–C20": 1.53, "C18–C24": 1.53, "Al1–C28": 2.01, "C28–C31": 1.53, "C31–C33": 1.53, "C31–C37": 1.53, "Al1–F41": 1.83, "Ir42–F43": 1.96, "Ir42–F44": 2.1, "Ir42–F45": 1.95, "Ir42–F46": 2.22, "Ir42–F47": 2.02}, "bader_charge_e": -2.69, "bader_charges_e": {"Al1": 2.32, "C2": -0.57, "C5": 0.07, "C7": 0.03, "C11": 0.03, "C15": -0.66, "C18": 0.09, "C20": 0.02, "C24": 0.01, "C28": -0.62, "C31": 0.07, "C33": 0.0, "C37": 0.02, "F41": -0.94, "Ir42": 1.24, "F43": -0.55, "F44": -0.76, "F45": -0.56, "F46": -0.79, "F47": -0.72}, "work_function_eV": {"clean": 5.18, "with_it": 5.5}, "d_band_centre_of_the_bonded_atoms_when_clean_eV": -1.7, "largest_move_of_a_slab_atom_Å": 0.39}}, "notes": ["Whatever has over nine atoms other than H is in a wider cell than the rest. Each energy is taken against its own cell's clean slab."], "run_times": ["a search for a fragment's poses with the learned potential PET-MAD (153 atoms): 2,216 s on 16 vCPUs (Intel Xeon).", "a search for a step's saddles with the learned potential PET-MAD, 2 runs (159 atoms): 7,002 to 7,305 s each on 16 vCPUs (AMD EPYC).", "rev-vdW-DF2 search for a saddle and its ends in our DFT code, with the learned potential PET-MAD choosing the steps, 2 runs (159 atoms): 5,547 to 18,902 s each on 16 vCPUs (Intel Xeon).", "rev-vdW-DF2 relaxation of a slab in our DFT code (112 atoms): 81 s on 16 vCPUs (AMD EPYC).", "rev-vdW-DF2 single point on a slab in our DFT code, with a search for lower electronic states, 3 runs (112 to 159 atoms): 57 to 1,195 s each on 16 vCPUs (AMD EPYC, Intel Xeon).", "r²SCAN+rVV10 single point on a slab in our DFT code, with a search for lower electronic states, 2 runs (112 to 159 atoms): 245 to 252 s each on 16 vCPUs (AMD EPYC).", "optB88-vdW single point on a slab in our DFT code, with a search for lower electronic states, 2 runs (112 to 159 atoms): 75 to 87 s each on 16 vCPUs (AMD EPYC).", "RPBE single point on a slab in our DFT code, with a search for lower electronic states, 2 runs (112 to 159 atoms): 50 to 190 s each on 16 vCPUs (AMD EPYC, Intel Xeon).", "searches for saddles and their ends with a learned potential, and not DFT (159 atoms): 41 s on one shared H100.", "rev-vdW-DF2 relaxation of a held top in our DFT code, with the learned potential PET-MAD choosing the steps, 2 runs (159 atoms): 450 to 1,062 s each on 16 vCPUs (Intel Xeon).", "rev-vdW-DF2 force constants of an adsorbate by finite differences in our DFT code, 8 runs (159 atoms): 721 to 1,833 s each on 16 vCPUs (AMD EPYC, Intel Xeon)."]}